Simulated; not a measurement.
{"formula": "Tl2BaMoCl8", "space_group": "P2/m", "property": "relaxed structure and formation energy", "method": {"name": "r²SCAN+U+rVV10 (U = 2.7 eV on Mo)", "program": "our DFT code", "known_error": "On oxides and halides with a U in our tests, it missed measured formation enthalpies by 0.03 eV per atom and volumes by 2% on average. Its competing phases and elements may have used any of our builds. Put on one zero, their energies agreed within 0.13 meV per atom in nine of ten, but about one magnetic run in fifty ended in another state."}, "notes": ["DFT took every step of the relaxation. No distortion of lower symmetry was looked for, except any that an order of spins or orbitals brings, so the crystal may be unstable against one.", "The values with spin–orbit coupling rest on a further run, with no atom moved and the spins started along c. All the others leave it out. In our tests on six compounds, our DFT code and VASP differed by 0.01 eV per atom on average in the coupling's effect on the formation energy.", "The hull is built from a list of measured and predicted phases of these elements, in the same method. Most of those were relaxed by a learned potential and then loosely by DFT, which in a few left the potential's cell as it was.", "The energies of the metals with a U, and of O₂, F₂ and Cl₂, each have a shift that is fitted to measured formation enthalpies.", "A label such as Cl1 counts that element's sites, in the structure's order.", "The formation energy is relative to hcp Tl, bcc Ba, Mo's fitted energy and Cl₂'s fitted energy.", "Our list of phases has no other structure of this formula, so none was compared.", "Its gap is called direct or indirect in the zone of the magnetic cell, which is twice as large as the crystal's primitive cell and folds its bands.", "r²SCAN+U+rVV10 can choose the wrong magnetic order, or give one to a crystal that really has none."], "caution": "Some of these results are doubtful; see the notes after them.", "structure": {"cell": {"a": 5.714, "b": 8.852, "c": 7.412, "beta": 106.56}, "sites": [["Tl", "2i", 0, 0.2597, 0], ["Ba", "1g", 0.5, 0, 0.5], ["Mo", "1h", 0.5, 0.5, 0.5], ["Cl", "2m", -0.0355, 0, 0.2525], ["Cl", "2n", 0.0886, 0.5, 0.3251], ["Cl", "4o", 0.4384, 0.3023, 0.7129]], "relaxed_in": "r²SCAN+U+rVV10 (U = 2.7 eV on Mo)", "before_relaxation": {"source": "a calculated one from the Alexandria database", "space_group": "P2/m", "cell": {"a": 6.507, "b": 8.757, "c": 7.334, "beta": 92.89}, "sites": [["Tl", "2i", 0, 0.2627, 0], ["Ba", "1g", 0.5, 0, 0.5], ["Mo", "1h", 0.5, 0.5, 0.5], ["Cl", "2m", 0.1148, 0, 0.2452], ["Cl", "2n", 0.179, 0.5, 0.3412], ["Cl", "4o", 0.3828, 0.3027, 0.7061]]}}, "values": {"formation_energy_eV_per_atom": -1.522, "energy_above_hull_meV_per_atom": 113, "band_gap_eV": 0.48, "gap_is_direct": false, "least_direct_gap_eV": 0.69, "density_g_per_cm3": 4.28, "volume_Å3_per_atom": 29.95, "magnetic_order": "antiferromagnetic", "kind_of_order_is_decided_in_this_method": false, "net_moment_μB_per_formula_unit": 0.0, "formation_energy_with_spin_orbit_eV_per_atom": -1.492, "band_gap_with_spin_orbit_eV": 0.48, "dimensions_of_bonding": 3, "is_polar": false, "nearest_neighbours_Å": {"Mo–Cl": 2.34, "Tl–Cl": 3.01, "Ba–Cl": 3.09}, "neighbours": {"Tl": "6 Cl (2 at 3.01, 2 at 3.15 and 2 at 3.33 Å) [2 more Cl at 3.74 Å]", "Ba": "8 Cl (2 at 3.09, 4 at 3.18 and 2 at 3.63 Å)", "Mo": "6 Cl (2 at 2.34 and 4 at 2.45 Å) [MoCl₆ octahedron]", "Cl1": "2 Tl at 3.01 Å and 2 Ba at 3.09 and 3.63 Å", "Cl2": "1 Mo at 2.34 Å and 2 Tl at 3.15 Å", "Cl3": "1 Mo at 2.45 Å, 1 Ba at 3.18 Å and 1 Tl at 3.33 Å"}, "lowest_mixture_of_other_formulas": [{"formula": "Tl2MoCl6", "space_group": "I4/mmm", "share_of_atoms": 0.75, "formation_energy_eV_per_atom": -1.194, "structure_is_from": "OQMD"}, {"formula": "BaCl2", "space_group": "Pnma", "share_of_atoms": 0.25, "formation_energy_eV_per_atom": -2.955, "structure_is_from": "the Materials Project"}], "energy_above_that_mixture_meV_per_atom": 113, "lower_form_from_a_second_start": {"space_group": "P-1", "cell": {"a": 5.724, "b": 7.343, "c": 8.861, "alpha": 90.02, "beta": 90.35, "gamma": 107.49}, "sites": [["Tl", "2i", 0.4606, 0.5107, 0.7395], ["Ba", "1a", 0, 0, 0], ["Mo", "1b", 0, 0, 0.5], ["Cl", "2i", 0.0432, 0.7767, 0.7001], ["Cl", "2i", 0.0711, 0.7927, 0.3039], ["Cl", "2i", 0.4158, 0.18, 0.5139], ["Cl", "2i", 0.4593, 0.7499, 0.0093]]}}, "notes_on_the_results": {"notes": ["A second start reached a lower form with another magnetic state, so the kind of order isn't decided.", "The crystal's relaxation moved far from the starting structure.", "Through its 6 Cl, Tl shares edges with 2 Tl, 2 Ba and 2 Mo, and corners with 2 Ba. Through its 8 Cl, Ba shares edges with 4 Tl, 2 Ba and 2 Mo, and corners with 4 Tl. Through its 6 Cl, Mo shares edges with 4 Tl and 2 Ba.", "The strongest bonds, judged by their lengths, form a three-dimensional network, which would be layers without the Ba–Cl bonds of 3.63 Å or more.", "Started from a learned potential's guess instead, DFT relaxes the crystal into another form, with space group P-1 and 29.60 Å³ per atom, which is 3 meV per atom lower. That form is ferromagnetic, with moments of up to 1.64 μB within atomic spheres.", "Neighbours in that form: Tl has 7 Cl at 2.97 to 3.53 Å [1 more Cl at 3.99 Å]. Ba has 8 Cl (6 at 3.09 to 3.18 and 2 at 3.63 Å). Mo has 6 Cl (2 at 2.35, 2 at 2.43 and 2 at 2.48 Å) [MoCl₆ octahedron, angles 87 to 93°]. Cl1 has 1 Mo at 2.48 Å, 1 Ba at 3.17 Å and 2 Tl at 3.34 and 3.53 Å. Cl2 has 1 Mo at 2.43 Å, 1 Ba at 3.18 Å and 1 Tl at 3.21 Å. Cl3 has 1 Mo at 2.35 Å and 2 Tl at 3.09 and 3.12 Å. Cl4 has 2 Tl at 2.97 and 3.06 Å and 2 Ba at 3.09 and 3.63 Å.", "The other values and the later notes are of the crystal, and not of that form.", "Occupations of the d shells' natural orbitals, out of 1 for each spin, with U = 2.7 eV on Mo: Mo, majority 0.99, 0.98, 0.47, 0.43, 0.39 and minority 0.37, 0.34, 0.18, 0.16, 0.12.", "The electrons with a U may settle in several states, and this is the lowest that a search found in this cell.", "The gap in r²SCAN+U+rVV10 may be too narrow, but a U on Mo or W can also open a gap in a crystal that is really a metal."]}, "run_times": {"relaxation_and_ground_state": ["The learned potential PET-MAD, first guess at the structure, which DFT may not use (12 atoms): 16 s on 4 vCPUs (AMD EPYC).", "Our DFT code, r²SCAN+U+rVV10 single point, 11 runs (12 atoms): from 10 s (18 k-points, spin-polarised, light settings) to 25 s (24 k-points, spin-polarised) on 4 vCPUs (Intel Xeon), summing to 3.0 min.", "Our DFT code, r²SCAN+U+rVV10 single point, 44 runs: from 8 s (12 atoms, 60 k-points, light settings) to 73 s (48 atoms, 15 k-points, spin-polarised, light settings) on 16 vCPUs, summing to 15 min.", "Our DFT code, r²SCAN+U+rVV10 search for the lowest filling of the orbitals, 5 runs (spin-polarised, light settings): from 27 s to 5.7 min (both of those: 12 atoms, 8 k-points) on 4 vCPUs (Intel Xeon), summing to 16 min.", "Our DFT code, r²SCAN+U+rVV10 relaxation, 10 runs (spin-polarised): from 10 s (12 atoms, 24 k-points, 2 steps) to 94 s (24 atoms, 60 k-points, 5 steps) on 16 vCPUs (Intel Xeon), summing to 7.5 min.", "Our DFT code, r²SCAN+U+rVV10 single point with band energies, 3 runs (24 atoms, spin-polarised): from 23 s (24 k-points, bands at 15 k-points) to 96 s (60 k-points, bands at 93 k-points) on 16 vCPUs (Intel Xeon), summing to 2.5 min.", "Our DFT code, r²SCAN+U+rVV10+SOC single point with band energies (24 atoms, 24 k-points, bands at 15 k-points): 38 s on 16 vCPUs (AMD EPYC).", "Together these used 8.2 vCPU-hours."]}}